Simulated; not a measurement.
{"formula": "KCO", "space_group": "I4/mmm", "property": "spin–orbit splittings at the band edges", "method": {"name": "r²SCAN with spin–orbit coupling", "program": "dft", "known_error": "In our tests on 11 semiconductors with no atom heavier than tellurium, r²SCAN's split-off energies were typically 5% under the measured ones (in Carrier and Wei, arXiv:cond-mat/0403409), while its gaps are usually too narrow, and its spin splittings have had only one test against measurement (Sakano et al., arXiv:1205.3005)."}, "notes": ["The bands, and so the gap, were made self-consistent with spin–orbit coupling, with no atom moved.", "The crystal has an inversion, which with time reversal keeps every level twofold, so no band's spins are split.", "Coordinates of k are in the reciprocal axes of the conventional cell.", "The remaining notes are on the crystal's structure and ground state.", "The gap in r²SCAN is typically 20 to 30% too narrow, by our tests."], "values": {"r²SCAN_gap_without_the_coupling_eV": 2.86, "r²SCAN_gap_with_the_coupling_eV": 2.86, "valence_top_at": "near k = (0.31, 0, 0.02)", "conduction_bottom_at": "Γ", "valence_spin_splitting_meV": 0, "valence_spin_splitting_coefficient_α_eV_Å": 0, "conduction_spin_splitting_meV": 0, "conduction_spin_splitting_coefficient_α_eV_Å": 0}, "structure": {"cell": {"a": 3.914, "c": 12.677}, "sites": [["K", "4e", 0, 0, 0.1416], ["C", "4e", 0, 0, 0.4515], ["O", "4e", 0, 0, 0.3492]], "relaxed_in": "r²SCAN", "starting_structure": "a calculated one from the Materials Cloud three-dimensional crystals database, as copied in the data set Massive Atomic Diversity"}, "ground_state": {"method": "r²SCAN", "program": "dft", "energy_above_hull_meV_per_atom": 357, "magnetic_order": "none"}, "notes_on_the_results": {"notes": ["Without the coupling, neither edge is a threefold level that lies clear of the other bands, so no split-off energy is given."]}, "run_times": {"this_property": ["r²SCAN+SOC single point with band energies (6 atoms, 100 k-points, with a search for the band edges over many further k-points): 6 s on 16 vCPUs (AMD EPYC)."]}}